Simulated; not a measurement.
{"property": "charge levels of a point defect", "host": "polar orthorhombic HfO₂", "formula": "HfO2", "space_group": "Pca2_1", "defect": "an interstitial O", "symbol": "O_i", "method": "The defects' values and the gaps are calculated by DFT, and not measured. The main ones are the hybrid HSE06's, with PBE0's and r²SCAN's beside them where those were obtained. The program is the DFT code, a plane-wave PAW code, at 420 eV, with one mean-value k-point in each supercell. In every functional the cell is held at r²SCAN's lattice, and the host's sites and the distances between them are r²SCAN's. At each charge r²SCAN relaxed many starts in the small cell (sites, bonds made or broken, spins and random moves), and the best of those in the main cell. HSE06 then relaxed the best few at the charges that might be stable, with further starts where a carrier might settle on one atom. PBE0, whose gap is wider, relaxed HSE06's lowest states again. Charged cells have Kumagai and Oba's correction (Phys. Rev. B 89, 195205), by our own code, with the static permittivity. Band edges are the perfect crystal's in the same functional, a hybrid's from a coarse mesh plus r²SCAN's change to a fine one, and they aren't shifted to the measured gap. As a check of the size, r²SCAN's lowest structures were relaxed again in the large cell. There is no spin–orbit coupling, dispersion term or vibrational energy. Each run's spin is collinear and fixed. Open shells with no net spin were tried only on dangling bonds in a covalent crystal, or where some moments had turned over by themselves. Holes on separate anions were mostly tried only with parallel spins, so their net spin is undecided.", "known_error": "Against 60 measured levels of pairs, most of them in Si and none a deep one in an oxide, this method's HSE06 missed by 0.09 eV on average and by at most 0.42, so close levels or spins may be in the wrong order, and 14 of the 60 came out metastable or at or beyond a band's edge. Against 18 measured binding energies HSE06 missed by 0.21 eV on average and by at most 0.74, nearly always binding too strongly. Other functionals' values weren't checked against measurements. Levels in wide-gap oxides and nitrides are probably less sure, since they move with the share of exact exchange. The large cell moved about 95% of r²SCAN's levels and bindings by 0.09 eV or less, though it tends to move a layered host's further. Searching 61 defects again, with three times the random moves, found a lower state in HSE06 for 5 of them, by 0.2 to 0.5 eV, and at 7 of 183 stable charges.", "definitions": "Each charge has the lowest sites, shape and spin that were found for it, so a level may join states on unlike sites. Levels are thermodynamic. Stable charges, structures and unlabelled values are HSE06's. A level at or just beyond an edge is of a localised state, and may lie inside the real gap, above all where HSE06's is too narrow. Another functional's values are for the same charges, from its own valence band, and may lie outside its own gap. They're left out where no such state was obtained in it, or its lowest isn't counted. A state isn't counted if a carrier has over 30% of its weight spread on the far half of the atoms, so shallow, hydrogen-like levels are missing, and such a donor or acceptor shows as charged across the gap. Nor is one in which the host breaks down at an extreme charge, by joining its anions with more holes than the parts bring or by further atoms leaving their sites, though most that have a milder charge's shape do count, as do most pairs with v_O at +2. Such states weren't searched in full. A state's energy is its cell's less the perfect cell's, with its electrons exchanged at the valence band's top and no reservoir for its atoms. Its nearest atoms are in Å from its middle. An atom's moment is the spin in its share of the cell, which can be a neighbour's dangling bond's. A small v is a vacancy.", "notes_with_values_in_HSE06_unless_they_name_another_method": ["At charges of +5 and above the search is much less sure in this polar host. In HSE06, like defects in polar HfO₂ and Hf₀.₅Zr₀.₅O₂ differed there by up to 2 eV.", "Some of these results are doubtful; see the notes after them."], "band_gap_eV": {"HSE06": 6.08, "PBE0": 6.85, "r2SCAN": 4.94}, "stable_charges_in_HSE06": [2, 0, -2], "charge_transition_levels": [{"transition": "(+2/0)", "above_valence_band_eV": {"HSE06": 0.94, "PBE0": 1.32, "r2SCAN": 0.09, "r2SCAN_in_the_large_cell": 0.09}, "below_conduction_band_in_HSE06_eV": 5.15}, {"transition": "(0/-2)", "above_valence_band_eV": {"HSE06": 2.36, "PBE0": 2.75, "r2SCAN": 1.52, "r2SCAN_in_the_large_cell": 1.52}, "below_conduction_band_in_HSE06_eV": 3.73}], "levels_of_metastable_charges_between": [{"transition": "(+2/+1)", "above_valence_band_eV": {"HSE06": 1.09, "PBE0": 1.48, "r2SCAN": 0.03, "r2SCAN_in_the_large_cell": 0.03}, "below_conduction_band_in_HSE06_eV": 4.99}, {"transition": "(+1/0)", "above_valence_band_eV": {"HSE06": 0.78, "PBE0": 1.16, "r2SCAN": 0.15, "r2SCAN_in_the_large_cell": 0.15}, "below_conduction_band_in_HSE06_eV": 5.31}, {"transition": "(0/-1)", "above_valence_band_eV": {"HSE06": 2.9, "PBE0": 3.29, "r2SCAN": 1.88, "r2SCAN_in_the_large_cell": 1.89}, "below_conduction_band_in_HSE06_eV": 3.19}, {"transition": "(-1/-2)", "above_valence_band_eV": {"HSE06": 1.82, "PBE0": 2.22, "r2SCAN": 1.16, "r2SCAN_in_the_large_cell": 1.15}, "below_conduction_band_in_HSE06_eV": 4.27}], "states": [{"method": "HSE06", "charge": 2, "stable_for_fermi_levels_eV": [0.0, 0.94], "net_spin_μB": 0, "structure": "One O lies between the sites, with 1 O at 1.43 Å and 2 Hf at 2.04 to 2.18 Å. One O lies between the sites, with 1 O at 1.44 Å and 3 Hf at 2.10 to 2.36 Å. A 3-fold site of O is empty, 1.16 Å from the O and 1.45 Å from the O. Those two atoms are 2.25 Å apart.", "energy_eV": {"HSE06": -564.683}, "of_which_Kumagai_Oba_correction_eV": 0.404, "nearest_atoms": ["O 0.87 -0.15 -0.65", "O -0.64 0.02 1.02", "O 2.27 -0.42 -0.50", "O -1.50 0.08 2.17", "Hf 0.60 -1.76 0.56", "Hf -2.19 1.25 0.32", "Hf 0.42 1.16 -2.34", "O -0.91 2.26 -0.94", "Hf 0.34 1.13 2.86", "O 1.22 -0.66 2.31", "O 1.72 2.15 -0.96", "O 1.28 -0.53 -3.08", "O -0.82 2.51 1.60", "O -2.84 -0.52 -0.40", "O -0.81 -2.60 1.71", "O -1.35 0.11 -2.85", "O -0.94 -2.51 -0.85", "O 1.71 -2.89 -0.92"], "next_state_found": {"method": "HSE06", "higher_by_eV": {"HSE06": 0.79}, "net_spin_μB": 2, "structure": "One O lies 0.77 Å from a 3-fold site of O, with 1 O at 1.30 Å and 2 Hf at 2.15 to 2.22 Å. Of the host's other atoms, these have drawn apart: Hf–O from 2.14 to 3.01 Å. Its largest moments, in μB, are 0.74 on O, 0.50 on O and 0.36 on O."}}, {"method": "HSE06", "charge": 1, "stable_for_fermi_levels_eV": null, "net_spin_μB": 1, "structure": "One O lies 0.74 Å from a 3-fold site of O, with 1 O at 1.30 Å and 2 Hf at 2.14 to 2.19 Å. Of the host's other atoms, these have drawn together: Hf–O from 3.43 to 2.86 Å. Of the host's other atoms, these have drawn apart: Hf–O from 2.14 to 3.02 Å. Its largest moments, in μB, are 0.49 on O and 0.36 on O.", "energy_eV": {"HSE06": -563.59}, "of_which_Kumagai_Oba_correction_eV": 0.136}, {"method": "HSE06", "charge": 0, "stable_for_fermi_levels_eV": [0.94, 2.36], "net_spin_μB": 0, "structure": "One O lies 0.76 Å from a 3-fold site of O, with 1 O at 1.42 Å and 4 Hf at 2.09 to 2.84 Å. Of the host's other atoms, these have drawn together: Hf–O from 3.43 to 2.76 Å. Of the host's other atoms, these have drawn apart: Hf–O from 2.14 to 2.98 Å.", "energy_eV": {"HSE06": -562.81}, "of_which_Kumagai_Oba_correction_eV": 0, "nearest_atoms": ["O 0.00 0.00 0.00", "O -0.13 -0.45 1.34", "Hf 0.46 -1.49 -1.39", "Hf 0.83 1.39 1.43", "O -1.31 -0.42 -2.05", "O 1.38 0.21 -2.05", "O -0.84 2.37 0.09", "O 2.53 0.33 0.68", "Hf -2.13 1.23 -1.17", "O -0.82 -2.62 0.04", "O -2.68 0.26 0.64", "Hf -1.98 -1.47 1.42", "O 1.79 -2.34 0.03"]}, {"method": "HSE06", "charge": -1, "stable_for_fermi_levels_eV": null, "net_spin_μB": 1, "structure": "One O lies between the sites, with 4 O at 2.00 to 2.53 Å and 3 Hf at 2.06 to 2.32 Å. Of the host's other atoms, these have drawn together: Hf–O from 3.25 to 2.42 Å. Of the host's other atoms, these have drawn apart: Hf–O from 2.14 to 2.88 Å. Its largest moments, in μB, are 0.55 on O and 0.37 on O.", "energy_eV": {"HSE06": -559.912}, "of_which_Kumagai_Oba_correction_eV": 0.008}, {"method": "HSE06", "charge": -2, "stable_for_fermi_levels_eV": [2.36, 6.08], "net_spin_μB": 0, "structure": "One O lies between the sites, with 4 Hf at 2.07 to 2.88 Å and 5 O at 2.29 to 2.55 Å. Of the host's other atoms, these have drawn together: Hf–O from 3.25 to 2.18 Å.", "energy_eV": {"HSE06": -558.092}, "of_which_Kumagai_Oba_correction_eV": 0.143, "nearest_atoms": ["O 0.00 0.00 0.00", "Hf -0.52 -1.96 -0.39", "Hf 1.98 0.50 -0.35", "Hf -0.19 0.51 2.02", "O 0.53 -1.07 -1.96", "O -1.08 -1.31 1.66", "O 1.73 -0.34 1.65", "O 0.92 2.08 0.83", "O -1.85 1.56 0.78", "O 1.00 1.76 -1.76", "O -2.29 -1.14 -1.19", "O -1.61 1.46 -1.80", "Hf -0.56 2.78 -0.49"]}], "search": {"charges_tried": [-8, -7, -6, -5, -4, -3, -2, -1, 0, 1, 2], "r2SCAN_relaxations_in_the_small_cell": 876, "r2SCAN_relaxations_in_the_main_cell": 88, "HSE06_relaxations": 51}, "host_crystal": {"lattice": "relaxed in r²SCAN", "primitive_cell_Å": ["0.0000 5.0304 0.0000", "0.0000 0.0000 5.0591", "5.2463 0.0000 0.0000"], "atoms_Å": ["Hf 0.1704 1.1720 0.0018", "Hf 5.0759 3.8585 2.5313", "Hf 2.4527 1.1720 2.5313", "Hf 2.7936 3.8585 0.0018", "O 0.6975 2.1630 1.8247", "O 4.5489 2.8675 4.3542", "O 1.9257 2.1630 4.3542", "O 3.3206 2.8675 1.8247", "O 1.2181 4.8348 3.7957", "O 4.0283 0.1956 1.2662", "O 1.4051 4.8348 1.2662", "O 3.8412 0.1956 3.7957"], "static_permittivity_in_r2SCAN_xx_yy_zz": [19.2, 23.7, 22.0], "supercells": {"small": {"atoms": 96, "nearest_image_Å": 10.5}, "main": {"atoms": 144, "nearest_image_Å": 12.4, "matrix": [[-2, 1, -1], [1, -2, -1], [-1, -2, 1]], "k_point": [0.188, 0.187, -0.25]}, "large": {"atoms": 312, "nearest_image_Å": 16}}}, "notes_on_the_results": {"notes_with_values_in_HSE06_unless_they_name_another_method": ["In HSE06 this host's cell holds several electrons about 0.5 eV under the conduction band even around isovalent Zr, so a level within 0.7 eV of that band may be partly the host's own.", "O_i(+2) has more of the host's atoms off their sites than at -2, so its further carriers may be held by the rearranged host as much as by the defect.", "As the cell gives it, O_i would also take the charge -4, -6 and -8 within 0.7 eV of the conduction band. That isn't counted, as those electrons may be the host's own, and so may those of any level as near to that band.", "In HSE06 the host traps a hole by itself, 0.30 eV from the band's edge, so a further one that a defect holds no more than 0.05 eV deeper isn't counted."]}, "run_times": ["search of many r²SCAN relaxations, four at a time, in the small cell, 11 runs (97 atoms): 2,558 to 9,011 s each on 16 vCPUs (AMD EPYC, Intel Xeon).", "r²SCAN relaxation, in the main cell, 89 runs: 77 to 1,410 s each on 8 vCPUs (AMD EPYC, Intel Xeon).", "HSE06 band edges, in the primitive cell (12 atoms): 27 s on 32 vCPUs (AMD EPYC).", "r²SCAN band edges, in the primitive cell, 2 runs (12 atoms): 8 to 29 s each on 32 vCPUs (AMD EPYC).", "HSE06 relaxation, in the main cell, 52 runs: 7 to 38 s each on one H100.", "r²SCAN relaxation, in the large cell, 12 runs: 5 to 20 s each on one H100.", "PBE0 relaxation, in the main cell, 12 runs: 6 to 18 s each on one H100.", "PBE0 band edges, in the primitive cell (12 atoms): 25 s on 32 vCPUs (AMD EPYC)."]}